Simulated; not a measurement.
{"formula": "Ag2TiV2S6", "space_group": "C2/m", "property": "altermagnetism and spin splitting", "method": {"name": "r²SCAN", "program": "dft", "known_error": "Its classing of a given order agreed with a second analysis for all 137 antiferromagnets in our tests, so it is as sure as the calculated order and structure."}, "notes": ["These values belong to the calculated collinear order, which may well not be the real one, and another order would have others.", "The remaining notes are on the crystal's structure and ground state.", "r²SCAN can choose the wrong magnetic order, or give one to a crystal that really has none."], "caution": "The crystal's structure or ground state is in some doubt; see the notes after the results.", "structure": {"cell": {"a": 5.962, "b": 10.366, "c": 7.659, "beta": 105.99}, "sites": [["Ag", "4g", 0, 0.1748, 0], ["Ti", "2c", 0, 0, 0.5], ["V", "4h", 0, 0.3536, 0.5], ["S", "4i", 0.403, 0, 0.6985], ["S", "8j", 0.0985, 0.1714, 0.3198]], "relaxed_in": "r²SCAN", "starting_structure": "a calculated one from the Alexandria database"}, "values": {"is_altermagnet": false, "largest_spin_moment_within_a_sphere_μB": 1.63}, "ground_state": {"method": "r²SCAN", "program": "dft", "energy_above_hull_meV_per_atom": 20, "magnetic_order": "antiferromagnetic", "kind_of_order_is_decided_in_this_method": false}, "notes_on_the_results": {"notes": ["In the calculated order, spins are parallel out to 7.33 Å, and opposed in all of the V–V pairs at 7.66 Å and in all at 7.72 Å. The real crystal's pattern can be another.", "It isn't an altermagnet, since a translation takes one spin's atoms to the other's, which makes the two spins' bands the same at every k-point. None of the orders that were searched is one.", "The remaining notes are on the crystal's structure and ground state.", "The magnetic order is undecided, since the lowest states are too close to rank with confidence.", "Calculated moments can open a gap as narrow as this crystal's in one that is really a metal, as r²SCAN's do in TaSe₂, though a real gap may also be wider."]}}